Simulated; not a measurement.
{"series": "on bare Mo(110): M(CO)₆ dissociates at its bond to CO", "what_changes": "the central atom M", "about": "These values are gathered from the members' own records, and the series may have further members that aren't given here. A pair of members is compared in the methods that have both. The methods disagree on it if two put it in opposite orders, each by more than any stated margin, and it's otherwise too close to tell if one is within that margin. Signs are counted likewise. A percentage is null where the mean size is within the margin. Agreement between methods doesn't show that they're right.", "quantities": [{"quantity": "the barrier from the lowest earlier minimum on the surface to the saddle, in eV", "methods_and_checks": ["Plane-wave PAW DFT on slabs in the DFT code, with no zero-point terms. A learned potential proposed the structures, r²SCAN+rVV10 converged them, and any other method is a single point on those. This sort of step missed our check against measurements. Against 10 barriers from the gas to the dissociation of H₂, CH₄ and NH₃ on elemental metals, derived from experiments, r²SCAN+rVV10 was off by 0.34 eV on average (55% of their mean size), and too low in 9. Of 24 differences over 0.3 eV between those cases, r²SCAN+rVV10 had the right sign in 24, and was off by 0.26 eV (35%) on average. Most of the references are for a rigid face, where ours relaxes. That of H₂ on Ru is on the way in from the gas, where ours is a later saddle. No precursor was checked. RPBE has no dispersion term, so can put a state that dispersion binds, as it does a large adsorbed molecule, far too high. The methods' agreement is therefore also counted without it."], "members": [{"member": "Mo", "note": "Its own record lists a doubt. Its path starts with one bond already parted, for which no saddle was located.", "r²SCAN+rVV10": 0.03, "rev-vdW-DF2": 0.05, "RPBE": 0.01}, {"member": "W", "r²SCAN+rVV10": 0.07, "rev-vdW-DF2": 0.18, "RPBE": 0.24}], "agreement": {"margin": 0.03, "all methods but RPBE": {"on_each_member's_sign": {"agree": 1, "disagree": 0, "too_close_to_tell": 1}, "on_each_pair's_order": {"agree": 1, "disagree": 0}}, "all methods": {"on_each_member's_sign": {"agree": 1, "disagree": 0, "too_close_to_tell": 1}, "on_each_pair's_order": {"agree": 1, "disagree": 0}}, "rev-vdW-DF2 against r²SCAN+rVV10": {"on_each_member's_sign": {"agree": 1, "disagree": 0, "too_close_to_tell": 1}, "on_each_pair's_order": {"agree": 1, "disagree": 0}, "mean_difference": 0.065, "mean_absolute_difference_as_percent_of_the_mean_size": 130.0, "mean_absolute_difference_in_changes_between_members_as_percent_of_their_mean_size": 225.0}, "RPBE against r²SCAN+rVV10": {"on_each_member's_sign": {"agree": 1, "disagree": 0, "too_close_to_tell": 1}, "on_each_pair's_order": {"agree": 1, "disagree": 0}, "mean_difference": 0.075, "mean_absolute_difference_as_percent_of_the_mean_size": 190.0, "mean_absolute_difference_in_changes_between_members_as_percent_of_their_mean_size": 475.0}}}, {"quantity": "the largest rise on the whole way from the reactants to the products, any desorption included, in eV", "methods_and_checks": ["Plane-wave PAW DFT on slabs in the DFT code, with no zero-point terms. A learned potential proposed the structures, r²SCAN+rVV10 converged them, and any other method is a single point on those. This sort of step missed our check against measurements. Against 10 barriers from the gas to the dissociation of H₂, CH₄ and NH₃ on elemental metals, derived from experiments, r²SCAN+rVV10 was off by 0.34 eV on average (55% of their mean size), and too low in 9. Of 24 differences over 0.3 eV between those cases, r²SCAN+rVV10 had the right sign in 24, and was off by 0.26 eV (35%) on average. Most of the references are for a rigid face, where ours relaxes. That of H₂ on Ru is on the way in from the gas, where ours is a later saddle. No precursor was checked. RPBE has no dispersion term, so can put a state that dispersion binds, as it does a large adsorbed molecule, far too high. The methods' agreement is therefore also counted without it."], "members": [{"member": "Mo", "note": "Its own record lists a doubt. Its path starts with one bond already parted, for which no saddle was located.", "r²SCAN+rVV10": 0.03, "rev-vdW-DF2": 0.05, "RPBE": 0.01}, {"member": "W", "r²SCAN+rVV10": 0.07, "rev-vdW-DF2": 0.18, "RPBE": 0.24}], "agreement": {"margin": 0.03, "all methods but RPBE": {"on_each_member's_sign": {"agree": 1, "disagree": 0, "too_close_to_tell": 1}, "on_each_pair's_order": {"agree": 1, "disagree": 0}}, "all methods": {"on_each_member's_sign": {"agree": 1, "disagree": 0, "too_close_to_tell": 1}, "on_each_pair's_order": {"agree": 1, "disagree": 0}}, "rev-vdW-DF2 against r²SCAN+rVV10": {"on_each_member's_sign": {"agree": 1, "disagree": 0, "too_close_to_tell": 1}, "on_each_pair's_order": {"agree": 1, "disagree": 0}, "mean_difference": 0.065, "mean_absolute_difference_as_percent_of_the_mean_size": 130.0, "mean_absolute_difference_in_changes_between_members_as_percent_of_their_mean_size": 225.0}, "RPBE against r²SCAN+rVV10": {"on_each_member's_sign": {"agree": 1, "disagree": 0, "too_close_to_tell": 1}, "on_each_pair's_order": {"agree": 1, "disagree": 0}, "mean_difference": 0.075, "mean_absolute_difference_as_percent_of_the_mean_size": 190.0, "mean_absolute_difference_in_changes_between_members_as_percent_of_their_mean_size": 475.0}}}, {"quantity": "the saddle's energy from the gas, in eV", "methods_and_checks": ["Plane-wave PAW DFT on slabs in the DFT code, with no zero-point terms. A learned potential proposed the structures, r²SCAN+rVV10 converged them, and any other method is a single point on those. This sort of step missed our check against measurements. Against 10 barriers from the gas to the dissociation of H₂, CH₄ and NH₃ on elemental metals, derived from experiments, r²SCAN+rVV10 was off by 0.34 eV on average (55% of their mean size), and too low in 9. Of 24 differences over 0.3 eV between those cases, r²SCAN+rVV10 had the right sign in 24, and was off by 0.26 eV (35%) on average. Most of the references are for a rigid face, where ours relaxes. That of H₂ on Ru is on the way in from the gas, where ours is a later saddle. No precursor was checked. RPBE has no dispersion term, so can put a state that dispersion binds, as it does a large adsorbed molecule, far too high. The methods' agreement is therefore also counted without it."], "members": [{"member": "Mo", "note": "Its own record lists a doubt. Its path starts with one bond already parted, for which no saddle was located.", "r²SCAN+rVV10": -5.32, "rev-vdW-DF2": -4.72, "RPBE": -2.2}, {"member": "W", "r²SCAN+rVV10": -5.24, "rev-vdW-DF2": -4.56, "RPBE": -1.93}], "agreement": {"margin": 0.03, "all methods but RPBE": {"on_each_member's_sign": {"agree": 2, "disagree": 0}, "on_each_pair's_order": {"agree": 1, "disagree": 0}}, "all methods": {"on_each_member's_sign": {"agree": 2, "disagree": 0}, "on_each_pair's_order": {"agree": 1, "disagree": 0}}, "rev-vdW-DF2 against r²SCAN+rVV10": {"on_each_member's_sign": {"agree": 2, "disagree": 0}, "on_each_pair's_order": {"agree": 1, "disagree": 0}, "mean_difference": 0.64, "mean_absolute_difference_as_percent_of_the_mean_size": 12.1, "mean_absolute_difference_in_changes_between_members_as_percent_of_their_mean_size": 100.0}, "RPBE against r²SCAN+rVV10": {"on_each_member's_sign": {"agree": 2, "disagree": 0}, "on_each_pair's_order": {"agree": 1, "disagree": 0}, "mean_difference": 3.22, "mean_absolute_difference_as_percent_of_the_mean_size": 60.9, "mean_absolute_difference_in_changes_between_members_as_percent_of_their_mean_size": 237.5}}}, {"quantity": "the reaction energy, in eV", "methods_and_checks": ["Plane-wave PAW DFT on slabs in the DFT code, with no zero-point terms. A learned potential proposed the structures, r²SCAN+rVV10 converged them, and any other method is a single point on those. This sort of step missed our check against measurements. Against 10 barriers from the gas to the dissociation of H₂, CH₄ and NH₃ on elemental metals, derived from experiments, r²SCAN+rVV10 was off by 0.34 eV on average (55% of their mean size), and too low in 9. Of 24 differences over 0.3 eV between those cases, r²SCAN+rVV10 had the right sign in 24, and was off by 0.26 eV (35%) on average. Most of the references are for a rigid face, where ours relaxes. That of H₂ on Ru is on the way in from the gas, where ours is a later saddle. No precursor was checked. RPBE has no dispersion term, so can put a state that dispersion binds, as it does a large adsorbed molecule, far too high. The methods' agreement is therefore also counted without it."], "members": [{"member": "Mo", "note": "Its own record lists a doubt.", "r²SCAN+rVV10": -6.45, "rev-vdW-DF2": -5.68, "RPBE": -2.81}, {"member": "W", "r²SCAN+rVV10": -6.4, "rev-vdW-DF2": -5.62, "RPBE": -2.76}], "agreement": {"margin": 0.03, "all methods but RPBE": {"on_each_member's_sign": {"agree": 2, "disagree": 0}, "on_each_pair's_order": {"agree": 1, "disagree": 0}}, "all methods": {"on_each_member's_sign": {"agree": 2, "disagree": 0}, "on_each_pair's_order": {"agree": 1, "disagree": 0}}, "rev-vdW-DF2 against r²SCAN+rVV10": {"on_each_member's_sign": {"agree": 2, "disagree": 0}, "on_each_pair's_order": {"agree": 1, "disagree": 0}, "mean_difference": 0.775, "mean_absolute_difference_as_percent_of_the_mean_size": 12.1, "mean_absolute_difference_in_changes_between_members_as_percent_of_their_mean_size": 20.0}, "RPBE against r²SCAN+rVV10": {"on_each_member's_sign": {"agree": 2, "disagree": 0}, "on_each_pair's_order": {"agree": 1, "disagree": 0}, "mean_difference": 3.64, "mean_absolute_difference_as_percent_of_the_mean_size": 56.7, "mean_absolute_difference_in_changes_between_members_as_percent_of_their_mean_size": 0.0}}}]}